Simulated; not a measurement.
{"formula": "WPt12In3", "space_group": "P4/mmm", "property": "Bader charges", "method": {"name": "r²SCAN, with Bader's analysis of the density", "program": "our DFT code", "known_error": "In our tests on over 100 crystals, our DFT code's and VASP's mean charges of an element differed by 0.01 e in the median, and by about 0.3 e at most, in perchlorates, where our DFT code's match a calculation with all the electrons."}, "notes": ["Sites are numbered by element in the order of the structure's list, and are given only where an element's atoms differ by 0.05 e or more.", "A Bader charge is not an oxidation state: in a salt it's usually smaller, and in an alloy it also counts how the atoms share the space.", "Our own script averages the atoms' charges, and gives any maximum of the density on a bond between two like atoms of a non-metal or metalloid to those atoms.", "Electrons between the atoms, as in an electride, count as an atom's unless the density has a maximum there.", "The values leave out spin–orbit coupling."], "caution": "The crystal's structure or ground state is in some doubt; see the notes after the results.", "values": {"mean_charges_e": {"W": 1.46, "Pt": -0.4, "In": 1.12}, "charges_of_unlike_sites_e": {"Pt1": -0.36, "Pt2": -0.38, "Pt3": -0.44, "Pt4": -0.41, "Pt5": -0.39}, "mean_basin_volumes_Å3": {"W": 12.5, "Pt": 17.0, "In": 12.9}}, "structure": {"cell": {"a": 3.997, "c": 15.991}, "sites": [["W", "1a", 0, 0, 0], ["Pt", "1c", 0.5, 0.5, 0], ["Pt", "1d", 0.5, 0.5, 0.5], ["Pt", "2h", 0.5, 0.5, 0.245], ["Pt", "4i", 0, 0.5, 0.1166], ["Pt", "4i", 0, 0.5, 0.3743], ["In", "1b", 0, 0, 0.5], ["In", "2g", 0, 0, 0.2518]], "relaxed_in": "r²SCAN", "starting_structure": "a calculated one from the Alexandria database"}, "ground_state": {"method": "r²SCAN", "program": "our DFT code", "energy_above_hull_meV_per_atom": 0, "magnetic_order": "ferromagnetic", "kind_of_order_is_decided_in_this_method": false}, "notes_on_the_results": {"notes": ["The remaining notes are on the crystal's structure and ground state.", "The magnetic order is undecided, since the lowest states are too close to rank with confidence. DFT often gives a metal weak moments that the real one lacks, so this one's may not be real."]}, "run_times": {"this_property": ["Our DFT code, r²SCAN single point with Bader charges (16 atoms, 1,152 k-points, spin-polarised): 67 s on 16 vCPUs (AMD EPYC)."]}}